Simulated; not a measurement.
{"formula": "LiBiMgO4", "space_group": "Imma", "property": "band gap", "method": {"name": "HSE06, without phonons or spin–orbit coupling, but for the values that name the coupling", "program": "dft", "known_error": "In our tests on 150 semiconductors to which it gave 1 to 4 eV, HSE06 missed the measured gap by 0.3 eV on average, and was up to about 1 eV too narrow in ionic ones."}, "notes": ["The change that spin–orbit coupling makes to the gap is from HSE06 made self-consistent with it."], "structure": {"cell": {"a": 6.104, "b": 6.464, "c": 8.672}, "sites": [["Li", "4e", 0, 0.25, 0.6404], ["Bi", "4a", 0, 0, 0], ["Mg", "4c", 0.25, 0.25, 0.25], ["O", "8h", 0, 0.0265, 0.2346], ["O", "8i", 0.2353, 0.25, 0.0049]], "relaxed_in": "r²SCAN", "starting_structure": "a calculated one from the Alexandria database"}, "values": {"band_gap_eV": 2.64, "gap_type": "direct", "valence_top_at": "Γ", "conduction_bottom_at": "Γ", "least_direct_gap_eV": 2.64, "band_gap_with_spin_orbit_eV": 2.66, "least_direct_gap_with_spin_orbit_eV": 2.66}, "ground_state": {"method": "r²SCAN", "program": "dft", "energy_above_hull_meV_per_atom": 12, "band_gap_eV": 1.77, "band_gap_with_spin_orbit_eV": 1.8, "magnetic_order": "none"}, "run_times": {"this_property": ["HSE06 single point with band energies, 2 runs (14 atoms, bands at 1 k-point): 4 s (3×3×3 k-mesh) and 10 s (4×4×4 k-mesh) on 16 vCPUs (AMD EPYC).", "HSE06+SOC single point with band energies (14 atoms, 3×3×3 k-mesh, bands at 1 k-point): 27 s on 16 vCPUs (AMD EPYC).", "Together these used 11 vCPU-minutes."]}}